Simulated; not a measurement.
{"formula": "K4NaF6", "space_group": "R-3c", "property": "orbital make-up of the electronic states", "method": {"name": "r²SCAN, with Löwdin's projections of the states", "program": "our DFT code", "known_error": "In our tests on 61 crystals, our DFT code and VASP agreed within 0.05 eV on a centre and 1 point on a share nine times in ten, but another choice of orbitals often changes a share by 10 to 60% of itself, and typically moves a centre by 0.1 eV, or by 0.3 for an early metal's d and 0.7 for a metal's p."}, "notes": ["Our DFT code projects the states on free atoms' orbitals, made orthogonal by Löwdin's method, and our own script averages over energy, so counts and shares are approximate.", "A shell's centre is the mean energy of the middle 80% of its filled states, over all its element's atoms, and its marks are the means around their 10% and 90% points. Its count includes its share of the bonds, so a formally empty shell has one too.", "What a shell has below the lowest energy that is counted, as in the 2s bands of N, O and F, is left out, so its count can be short.", "Energies are from the Fermi level, and states are counted down to −12 eV, or −17 for K 3p. A shell may have gaps between its marks, so its centre is a mean and needn't be a level. Weight in a distant band can pull a mark far out, and the centre too.", "Densities of states are of both spins, and are converged to about 5%, except beside narrow peaks and in dips. Those at the Fermi level are averaged over about 0.1 eV, so beside a steep edge they take in its tail.", "The empty d shell of K isn't projected on, though those of Ca, Sr and Ba are. So the other atoms' figures take in part of that weight, and can read up to about a fifth higher than they would beside one of those three.", "The rest of the states lies in shells that aren't named, such as most elements' outer s, or in no orbital, as between the atoms. Most metals' empty p shells aren't projected on, so their neighbours' counts and shares take in part of that weight.", "The remaining notes are on the crystal's structure and ground state.", "r²SCAN can give a metal moments that are too large, or that the real one lacks, and can choose the wrong order."], "caution": "The crystal's structure or ground state is in some doubt; see the notes after the results.", "structure": {"cell": {"a": 10.004, "c": 12.887}, "sites": [["K", "6a", 0, 0, 0.25], ["K", "18e", 0.3714, 0, 0.25], ["Na", "6b", 0, 0, 0], ["F", "36f", 0.0199, 0.1902, 0.3954]], "relaxed_in": "r²SCAN", "starting_structure": "a calculated one from the Alexandria database"}, "values": {"filled_shells": {"K 3p": {"electrons_per_atom": 6.0, "centre_eV": -9.69, "lower_mark_eV": -10.0, "upper_mark_eV": -9.5}, "F 2p": {"electrons_per_atom": 5.7, "centre_eV": -0.83, "lower_mark_eV": -1.4, "upper_mark_eV": -0.4}}, "states_at_the_fermi_level_per_eV_per_atom": 0.93, "mean_states_per_eV_per_atom_in_ranges_from_the_fermi_level": {"−1.5 to 0 eV": 1.99, "−0.3 to 0 eV": 0.61, "0 to 0.3 eV": 0.3, "0 to 1.5 eV": 0.06}, "shares_at_the_fermi_level_percent": {"F 2p": 99, "the rest": 1}, "states_at_the_fermi_level_per_eV_per_atom_of_its_element": {"F 2p": 1.67}}, "ground_state": {"method": "r²SCAN", "program": "our DFT code", "energy_above_hull_meV_per_atom": 49, "magnetic_order": "ferromagnetic", "kind_of_order_is_decided_in_this_method": false}, "notes_on_the_results": {"notes": ["Within 1.5 eV of the Fermi level the density of states, per eV and atom and averaged over about 0.1 eV, is highest (4.14) at −0.65 eV. It stays above half of that from −1.13 to −0.48 eV. Within 1.5 eV of the Fermi level it is lowest (0.000) at the upper end of that range.", "The remaining notes are on the crystal's structure and ground state.", "The magnetic order is undecided, since the lowest states are too close to rank with confidence.", "The ground state's Fermi level lies less than 0.1 eV below a gap of about 7.1 eV, with 2 holes between them for every 22 atoms. The crystal's carriers and moments are those of holes in its anions' p bands. A functional without exact exchange spreads such holes too far, and so can a hybrid on the same symmetric structure. A real crystal would probably trap them, on single anions or in bonds between two, and not be a magnetic metal."]}, "run_times": {"this_property": ["Our DFT code, r²SCAN single point with density of states (22 atoms, 5×5×5 k-mesh, 9×9×9 k-mesh for the density of states, spin-polarised): 72 s on 16 vCPUs (Intel Xeon)."]}}